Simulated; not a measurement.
{"formula": "Ra2PI", "space_group": "R-3m", "property": "relaxed structure and formation energy", "method": {"name": "r²SCAN+rVV10", "program": "dft", "known_error": "On compounds with a large volume per atom in our tests, it missed measured formation enthalpies by 0.06 eV per atom and volumes by 1.7% on average."}, "notes": ["A learned potential took the relaxation's first steps, and DFT finished it. No distortion of lower symmetry was looked for, except any that an order of spins or orbitals brings, so the crystal may be unstable against one.", "The values with spin–orbit coupling rest on a further run, with no atom moved. All the others leave it out.", "The hull is built from a list of measured and predicted phases of these elements, in the same method. Most of those were relaxed by a learned potential and then loosely by DFT, which in a few left the potential's cell as it was.", "The formation energy is relative to bcc Ra, black P (measured enthalpies usually start from red P or else from white P, which lies higher) and solid I₂.", "Our list of phases has no other structure of this formula, so none was compared.", "Nearly all the compounds of Ra from which the hull is built are copies of like elements' compounds, so a missing competing phase is likelier than usual.", "Radium has no stable isotope, so this crystal is radioactive.", "The gap in r²SCAN+rVV10 is typically 20 to 30% too narrow, by our tests.", "With spin–orbit coupling a gap in r²SCAN+rVV10 is usually too narrow, so it needn't be nearer the real one than the gap without."], "structure": {"cell": {"a": 4.858, "c": 25.562}, "sites": [["Ra", "6c", 0, 0, 0.2663], ["P", "3a", 0, 0, 0], ["I", "3b", 0, 0, 0.5]], "relaxed_in": "r²SCAN+rVV10", "before_relaxation": {"source": "a guess, made by putting other elements into another crystal's structure, with its cell estimated from like compounds, by learned potentials and a fit to DFT's volumes", "space_group": "R-3m", "cell": {"a": 4.886, "c": 25.932}, "sites": [["Ra", "6c", 0, 0, 0.269], ["P", "3a", 0, 0, 0], ["I", "3b", 0, 0, 0.5]]}}, "values": {"formation_energy_eV_per_atom": -1.573, "energy_above_hull_meV_per_atom": 0, "cohesive_energy_eV_per_atom": 3.66, "band_gap_eV": 1.46, "gap_is_direct": true, "least_direct_gap_eV": 1.46, "density_g_per_cm3": 5.81, "volume_Å3_per_atom": 43.54, "magnetic_order": "none", "formation_energy_with_spin_orbit_eV_per_atom": -1.567, "band_gap_with_spin_orbit_eV": 1.35, "least_direct_gap_with_spin_orbit_eV": 1.35, "dimensions_of_bonding": 3, "is_polar": false, "nearest_neighbours_Å": {"Ra–P": 3.29, "Ra–I": 3.79}, "neighbours": {"Ra": "3 P at 3.29 Å and 3 I at 3.79 Å [RaP₃I₃ octahedron, angles 80 to 95°]", "P": "6 Ra at 3.29 Å", "I": "6 Ra at 3.79 Å"}, "lowest_mixture_of_other_formulas": [{"formula": "Ra3PI3", "space_group": "I4_132", "share_of_atoms": 0.5, "formation_energy_eV_per_atom": -1.733, "structure_is_by_analogy": true}, {"formula": "Ra8P5I", "space_group": "I-4", "share_of_atoms": 0.5, "formation_energy_eV_per_atom": -1.235, "structure_is_by_analogy": true}], "energy_above_that_mixture_meV_per_atom": -89}, "notes_on_the_results": {"notes": ["Through its 3 P and 3 I, Ra shares edges with 12 Ra, and corners with 6 Ra (Ra–P/I–Ra 180°).", "The relaxed crystal is itself among the listed phases, one built by analogy with a form of Ba₂PCl.", "No moments survive from a start with parallel spins.", "The band gap is direct, at the zone-boundary point k = (0, 0.5, 1). Here k is in the reciprocal axes of the conventional cell."]}, "run_times": {"relaxation_and_ground_state": ["The learned potential PET-MAD, first guess at the structure, which DFT may not use (4 atoms): 13 s on 4 vCPUs (AMD EPYC).", "r²SCAN+rVV10 single point, 2 runs (4 atoms): 23 s (32 k-points) and 40 s (50 k-points, spin-polarised) on 4 vCPUs (Intel Xeon).", "r²SCAN+rVV10 relaxation, 2 runs (4 atoms): 63 s (256 k-points, 4 steps) and 1.8 min (50 k-points, 9 steps) on 4 vCPUs (Intel Xeon).", "r²SCAN+rVV10 single point with band energies, 3 runs (4 atoms, 50 k-points): from 16 s (bands at 31 k-points) to 24 s (bands at 56 k-points) on 4 vCPUs (Intel Xeon), summing to 61 s.", "r²SCAN+rVV10+SOC single point with band energies (4 atoms, 32 k-points, bands at 8 k-points): 81 s on 4 vCPUs (Intel Xeon).", "r²SCAN+rVV10+SOC single point with band energies (4 atoms, 32 k-points, with a search for the band edges over many further k-points): 45 s on 16 vCPUs (Intel Xeon).", "Together these used 38 vCPU-minutes."]}}